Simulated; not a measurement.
{"formula": "AgCu(BF4)2", "space_group": "P-3m1", "property": "large polarons", "method": {"name": "r²SCAN, by Fröhlich's model and Feynman's solution of it, from the band masses, the Born charges and the vibrations at Γ", "program": "dft", "known_error": "In our tests on six simple semiconductors and halides, the electrons' coupling lay within 20% of the value that follows from measurements in five (listed by Devreese, arXiv:cond-mat/0004497) and was half of it in CuCl (whose measured phonon we took from memory), and holes, edges of d or f bands and compounds of Pb, Bi or Po weren't tested."}, "notes": ["The remaining notes are on the crystal's structure and ground state.", "r²SCAN puts Cu's and Ag's filled d levels too high, so such a compound's gap is typically 1 to 2 eV too narrow, and can close."], "structure": {"cell": {"a": 5.101, "c": 7.027}, "sites": [["Ag", "1a", 0, 0, 0], ["Cu", "1b", 0, 0, 0.5], ["B", "2d", "1/3", "2/3", 0.2135], ["F", "2d", "1/3", "2/3", 0.0163], ["F", "6i", 0.1833, 0.8167, 0.2811]], "relaxed_in": "r²SCAN", "starting_structure": "a calculated one from the Alexandria database"}, "values": {"electron_frohlich_coupling": null, "electron_polaron_binding_meV": null, "electron_polaron_mass_m_e": null, "hole_frohlich_coupling": null, "hole_polaron_binding_meV": null, "hole_polaron_mass_m_e": null, "mean_longitudinal_polar_phonon_meV": null}, "ground_state": {"method": "r²SCAN", "program": "dft", "energy_above_hull_meV_per_atom": 65, "magnetic_order": "none"}, "notes_on_the_results": {"notes": ["A vibration at Γ is imaginary, at 42i cm⁻¹, so the crystal would distort. That vibration's kinetic energy is 100% F. The model can't be solved with that vibration. ε∞, which doesn't depend on the vibrations, is 2.07."]}, "run_times": {"this_property": ["r²SCAN DFPT Γ-point phonons, permittivity and Born charges with their ground state (12 atoms, 144 k-points, further k-points of its own for the field's response): 32 s on 16 vCPUs (AMD EPYC).", "r²SCAN single point with band energies, 2 runs (12 atoms, 72 k-points): 8 s (bands at 56 k-points) and 10 s (bands at 98 k-points) on 4 vCPUs (AMD EPYC).", "Together these used 9.7 vCPU-minutes."]}}